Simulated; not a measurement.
{"step": "Ir(CH2CHCH2)3* + O* → Ir(CH2CHCH2)2* + CH2CH(CH2)O*", "covered_by": "O*, 14 in the cell, or 7.7 a nm²", "face": "Ir(211)", "about": "Part of a network of reactions for the thermal atomic layer deposition of Ir on itself. The slab was cut from the crystal at rev-vdW-DF2's lattice (a = 3.859 Å), and is 8.5 Å thick, with its lowest 50% of atoms held. It has (111) terraces three atoms wide, between (100) steps. In rev-vdW-DF2's tests of this slab with Cl, CO and an adatom, a finer k-mesh than the energies' moved an energy of adsorption by up to 0.008 eV (0.4%), a wider cell (where the site was the same) by 0.009 eV (0.5%), and more held layers by 0.02 eV (1.2%), where the percentages are of those energies' mean size.", "method": "Plane-wave PAW DFT in our DFT code. rev-vdW-DF2 made the structures and vibrations, from starts that learned potentials proposed, and r²SCAN+rVV10, optB88-vdW and RPBE are single points on those structures. optB88-vdW is close kin to rev-vdW-DF2, so their agreement shows little. RPBE has no dispersion, so it binds large fragments too weakly, to the slab and to each other. A star marks what is adsorbed. Energies are electronic, with no zero-point energy unless they say so. PET-MAD ran with D3 dispersion. The slab is Ir120, with its lowest 60 atoms held, in a cell of 1.82 nm² by 27.5 Å, with a dipole correction. Its k-mesh is 2×2 shifted for structures and 2×2 shifted for energies, which are extrapolated from a Gaussian smearing of 0.2 eV. Each energy had a search for lower electronic states. rev-vdW-DF2's also tested for a magnet, and the other methods have spin only where it found one. In a bond or a structure the slab's atoms are marked (s) and the layer's (l), and z is from the slab's highest atom under the layer alone. Atoms count as bonded within 1.22 times the sum of their covalent radii plus 0.1 Å, and hollows of different stacking aren't told apart. Wavenumbers are with the slab held still, so by the reduced mass the stretch of a bond to one of its atoms is too low, by up to about half where that atom is much the lighter. The layer is held still too, so the stretch of a heavy atom's bond to one of its light atoms can be several times too low. The layer's copies are spectators, and whatever the equation names is added to them. Every structure has that same count, which stay whole on the slab but are arranged anew, and its energy is taken against the layer alone, as its own search arranged it, which needn't be the lowest way. What is added can squeeze the spectators into the rest of a small cell, which can cost more than on a wide face at this coverage. Only a metal atom that is added, bare or in a complex, may bond to spectators, and not if one of its ligands is their like. Any other bond to one counts as another species, and so as another step. Whether such a layer would form, or last at a process's temperature, isn't tested here. Each reactant and product is at its lowest found, in a cell of its own with the whole layer. But Ir(CH2CHCH2)3* was sought by landing the free molecule, so a lower form may lie behind a barrier. A path may pass through such a form, and the values still count from the given one.", "the_layer_alone_in_rev-vdW-DF2": {"copies_by_their_bonds": {"O to 2 Ir": 10, "O to 3 Ir": 4}}, "search": "The learned potential PET-MAD began 64 scans, and refined the lowest. DFT tried 1 of its lowest paths, and a lower one may exist. Moves between sites, of the spectators too, are taken to be faster than the step.", "known_errors": ["Against 15 barriers of small molecules on Ru, Rh, Ir and NiAl, derived from measurements (three are those of functionals that match molecular beams, one of them RPBE), the mean absolute error was 0.41 eV (46% of the mean size) in rev-vdW-DF2, 0.50 (55%) in r²SCAN+rVV10, 0.35 (39%) in optB88-vdW and 0.16 (18%) in RPBE. On average rev-vdW-DF2 put the 7 from the gas 0.56 eV (77%) too low, the 5 splittings on the surface 0.29 eV (31%) too low and the 3 recombinations 0.28 eV (22%) too high. In rev-vdW-DF2, 29 differences between them of over 0.2 eV (0.87 on average) were 58% off, and 86% had the right sign. So rev-vdW-DF2 missed our pass mark (0.2 eV and 25%, with differences under 50% off and 85% right in sign). RPBE met it. Trends between faces are barely tested. No measured case had a halogen, a precursor or a large ligand, or was on Mo or a silicide.", "In all 26 whole reactions that were checked against tabulated enthalpies (of metal halides, carbonyls and RuO₄), all four methods put the way from the gaseous precursor to the film too far uphill, by a mean 1.6 to 1.9 eV a molecule (47% to 57% of the mean size). Their spread doesn't show this error, and how it's shared among the steps is unknown.", "That check is of clean faces. Among spectators only two values were checked, water's binding among O on Ru and CO's barrier to burning among O on Rh (with 0.44 of a layer, against the measured 0.5), and the mean absolute error was 0.18 eV (20% of the mean size) in rev-vdW-DF2, 0.33 (37%) in r²SCAN+rVV10, 0.18 (21%) in optB88-vdW and 0.27 (30%) in RPBE. These are too few for a pass.", "A lower arrangement may exist. A fragment that is no step's reactant has seldom had such a start.", "Of 161 random states and tops on covered faces, a search twice as long from another seed found one lower by over 0.1 eV for 29 (18%), by 1.12 eV at most, and only a higher one for 25. It found one for 1 of the 2 that had none.", "In 14 random cases with no spin in the narrower cells, VASP's r²SCAN+rVV10 gave the saddles' heights over their two ends within 0.008 eV of this program's on average (1.0% of their mean size), and 0.04 eV at worst."], "outcome": "The top is a saddle that was converged on DFT's forces, with a negative curvature along its mode. DFT relaxations from its two sides gave the structures before and after it. Those could stop at 0.05 eV/Å, so either may be a shelf and no true minimum. It's the highest point of a path of several stages, not all of which DFT followed.", "top_above_the_reactants_eV": {"covered": {"rev-vdW-DF2": 2.79, "r²SCAN+rVV10": 2.52, "optB88-vdW": 2.94, "RPBE": 4.31, "range": "1.79 eV, 57% of their mean size (0.42 eV without RPBE)"}}, "rates": {"about": "By transition-state theory, at kT/h over the highest in free energy of the top and the two sides, with no tunnelling, diffusion or count of equivalent paths. Where two fragments meet, a constant is per site, and is to be multiplied by both coverages. The adsorbate's atoms vibrate harmonically on a rigid slab, with imaginary modes and those under 50 cm⁻¹ raised to that, which understates the entropy of what is loosely bound. They leave out the layer's own vibrations and the entropy of its arrangements. The products apart have no energy here, so no rise to them is counted.", "°C": [200, 300, 400], "forward": {"rev-vdW-DF2_zero_point_change_to_the_top_eV": -0.09, "rev-vdW-DF2_prefactor_over_the_top_at_300_°C_per_s": "1.1e+13", "log10_rate_constant_per_s": {"rev-vdW-DF2": [-15.8, -10.7, -7.1], "r²SCAN+rVV10": [-13.0, -8.4, -5.1], "optB88-vdW": [-17.4, -12.0, -8.2], "RPBE": [-32.0, -24.1, -18.5], "range": [19.0, 15.7, 13.4], "range_without_RPBE": [4.4, 3.6, 3.1]}}}, "in_rev-vdW-DF2": {"apart": {"Ir(CH2CHCH2)3*": "C to 1 Ir; Ir to a spectator's O", "O*": "O to 3 Ir"}, "along_the_path": {"before": {"eV_against_the_top_on_the_structures_mesh": -0.43, "parting_Ir1–C23_Å": 2.21, "forming_C21–O26_Å": 2.53, "bonded": "Ir to 3 Ir; C to 1 Ir (×3); H to 1 Ir; O to 2 Ir"}, "top": {"eV_against_the_top_on_the_structures_mesh": 0.0, "parting_Ir1–C23_Å": 2.2, "forming_C21–O26_Å": 2.19, "bonded": "Ir to 4 Ir; C to 1 Ir (×3); O to 2 Ir"}, "after": {"eV_against_the_top_on_the_structures_mesh": -0.63, "parting_Ir1–C23_Å": 2.1, "forming_C21–O26_Å": 1.48, "bonded": "Ir to 4 Ir; C to 1 Ir (×3); O to 2 Ir"}}, "at_the_top": {"bonds_to_the_slab_Å": {"Ir1–Ir(s)": [2.62, 2.77, 2.86, 2.93], "C2–Ir(s)": [2.18], "C5–Ir(s)": [2.28], "C18–Ir(s)": [2.22], "O26–Ir(s)": [2.01, 2.05]}, "own_bonds_Å": {"C2–C5": 1.42, "Ir1–C7": 2.14, "C5–C7": 1.46, "Ir1–C10": 2.17, "C10–C13": 1.49, "C13–C15": 1.34, "C18–C21": 1.43, "Ir1–C23": 2.2, "C21–C23": 1.43, "Ir1–O26": 2.21}, "bader_charge_e": -0.2, "bader_charges_e": {"Ir1": 0.5, "C2": -0.09, "C5": -0.07, "C7": -0.09, "C10": -0.14, "C13": -0.03, "C15": -0.05, "C18": -0.09, "C21": 0.06, "C23": -0.12, "O26": -0.8}, "work_function_eV": {"the_layer_alone": 6.82, "with_it": 5.54}, "wavenumbers_cm-1": "118i 57 67 77 99 109 123 136 153 165 194 224 241 271 295 331 340 354 370 393 400 424 451 454 482 507 544 661 705 708 765 788 798 896 900 916 928 942 958 978 981 992 1012 1023 1065 1074 1078 1085 1180 1195 1201 1213 1227 1290 1352 1361 1369 1405 1416 1430 1461 1465 1607 2853 2915 2939 2983 3003 3009 3018 3020 3040 3043 3061 3071 3086 3108 3132", "to_the_nearest_spectators_Å": ["H24–O(l) 2.20", "C18–O(l) 2.39", "H19–O(l) 2.49"], "structure_Å": "Ir1 0.00 0.00 0.93; C2 -3.56 -1.00 1.94; H3 -4.01 -0.04 2.22; H4 -4.25 -1.85 1.96; C5 -2.19 -1.21 2.22; H6 -1.83 -2.24 2.36; C7 -1.31 -0.13 2.62; H8 -1.86 0.82 2.70; H9 -0.72 -0.33 3.51; C10 0.97 -1.68 1.89; H11 0.38 -2.55 1.54; H12 1.98 -1.77 1.46; C13 1.14 -1.70 3.37; H14 0.31 -2.13 3.96; C15 2.24 -1.31 4.01; H16 2.33 -1.40 5.10; H17 3.11 -0.92 3.47; C18 0.41 3.79 1.49; H19 1.39 4.11 1.90; H20 -0.36 4.56 1.61; C21 0.04 2.55 2.11; H22 -0.92 2.56 2.63; C23 0.92 1.45 2.31; H24 1.96 1.61 2.03; H25 0.82 0.95 3.28; O26 -1.15 1.82 0.43; Ir(s) -0.38 -0.33 -1.63; Ir(s) 2.00 -1.17 -0.86; Ir(s) 1.53 1.44 -0.87; Ir(s) -2.57 -0.83 0.00; Ir(s) 0.94 4.01 -0.66; Ir(s) -0.88 2.36 -1.54; Ir(s) -3.11 1.90 0.00; O(l) 4.02 1.96 1.34; O(l) 1.20 5.75 0.36; O(l) 3.75 4.64 1.32"}}, "notes": ["Ir(CH2CHCH2)3* is bound differently on the clean face (Ir to 5 Ir; C to 1 Ir (×4); C to 2 Ir; H to 1 Ir), so the two faces' values are of unlike states.", "Some of the clean face's values are from a cell of another width.", "The clean face's top is no saddle.", "The two faces' tops are bound in unlike ways, so their difference includes a change of path."], "doubts": ["Some of these results are doubtful; see the notes after them."], "notes_on_the_results": {"doubts": ["Past the top the new bond has formed, but the products are still joined. DFT didn't follow the rest of the way, so the barrier may be too low."]}, "run_times": ["a search for a fragment's layers with the learned potential PET-MAD (158 atoms): 4,424 s on 16 vCPUs (AMD EPYC).", "anneals by molecular dynamics, and relaxations with a learned potential, and not DFT (134 atoms): 85 s on one shared H100.", "relaxations with a learned potential, and not DFT (134 atoms): 1 s on one shared H100.", "rev-vdW-DF2 relaxation of a slab in our DFT code, 4 runs (134 atoms): 183 to 268 s each on 16 vCPUs (AMD EPYC, Intel Xeon).", "rev-vdW-DF2 single point on a slab in our DFT code, with a search for lower electronic states, 4 runs (134 to 160 atoms): 111 to 935 s each on 16 vCPUs (AMD EPYC, Intel Xeon).", "a search for a fragment's poses with the learned potential PET-MAD (145 atoms): 1,991 s on 16 vCPUs (Intel Xeon).", "a search for a step's saddles with the learned potential PET-MAD, 2 runs (146 to 160 atoms): 7,541 to 10,845 s each on 16 vCPUs (Intel Xeon).", "a search for a fragment's poses among spectators with the learned potential PET-MAD (159 atoms): 1,537 s on 16 vCPUs (AMD EPYC).", "rev-vdW-DF2 search for a saddle and its ends in our DFT code, with the learned potential PET-MAD choosing the steps (160 atoms): 6,898 s on 16 vCPUs (Intel Xeon).", "r²SCAN+rVV10 single point on a slab in our DFT code, with a search for lower electronic states, 2 runs (134 to 160 atoms): 317 to 823 s each on 16 vCPUs (AMD EPYC, Intel Xeon).", "optB88-vdW single point on a slab in our DFT code, with a search for lower electronic states, 2 runs (134 to 160 atoms): 115 to 332 s each on 16 vCPUs (AMD EPYC, Intel Xeon).", "RPBE single point on a slab in our DFT code, with a search for lower electronic states, 2 runs (134 to 160 atoms): 224 to 348 s each on 16 vCPUs (Intel Xeon).", "rev-vdW-DF2 force constants of an adsorbate by finite differences in our DFT code, 5 runs (160 atoms): 1,771 to 6,127 s each on 16 vCPUs (AMD EPYC, Intel Xeon)."]}